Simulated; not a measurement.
{"formula": "Ba2InTaO6", "space_group": "Fm-3m", "property": "Seebeck coefficient against doping and temperature", "of": {"carriers": "electrons"}, "method": {"name": "Boltzmann equation at a constant relaxation time, on HSE06's bands with spin–orbit coupling, as our own script fitted them to its levels and r²SCAN's", "program": "The DFT code and BoltzTraP2 26.3.1"}, "notes": ["BoltzTraP2 interpolated the bands from 83 k-points that symmetry leaves distinct, and misses further points near the edges by about 1 meV.", "Each mass is that of one parabolic band with as many electrons and the same conductivity or Seebeck coefficient.", "While one sign of carrier conducts, the coefficient depends on how the relaxation time changes with energy, and not on its length. The second set of values has scattering in proportion to the density of states, which in doped crystals missed measurements by more, nearly always falling short, and sometimes had the wrong sign.", "Doping only moves the Fermi level in the static crystal's bands, which is crude at 10²¹ per cm³. Phonon drag and polarons are left out, and whether the crystal can be so doped or so heated isn't calculated.", "The remaining notes are on the crystal's structure and ground state.", "In a wide-gap oxide of Ti, V, Nb, Ta, Mo or W, the gap in r²SCAN is typically 0 to 15% below the measured edge of absorption, by our tests."], "caution": "Some of these results are doubtful; see the notes after them.", "values": {"net_doping_per_cm3": [1e+18, 1e+19, 1e+20, 1e+21], "seebeck_coefficient_microvolt_per_K": {"300 K": [-752, -554, -359, -180], "600 K": [-837, -638, -440, -245], "900 K": [-873, -675, -477, -279]}, "seebeck_coefficient_with_scattering_by_density_of_states_microvolt_per_K": {"300 K": [-645, -448, -257, -111], "600 K": [-782, -584, -388, -207], "900 K": [-856, -658, -461, -271]}, "conductivity_over_relaxation_time_1e18_per_ohm_m_s": {"300 K": [0.0088, 0.088, 0.87, 8.2], "600 K": [0.007, 0.07, 0.7, 6.8], "900 K": [0.006, 0.06, 0.6, 5.8]}, "fermi_level_above_the_conduction_band_bottom_eV": {"300 K": [-0.15, -0.09, -0.03, 0.04], "600 K": [-0.38, -0.25, -0.13, -0.01], "900 K": [-0.62, -0.44, -0.26, -0.07]}, "conductivity_mass_in_electron_masses": {"300 K": [3.2, 3.2, 3.2, 3.5], "600 K": [4.0, 4.0, 4.0, 4.2], "900 K": [4.7, 4.7, 4.7, 4.8]}, "seebeck_mass_in_electron_masses": {"300 K": [7.4, 7.4, 7.5, 8.1], "600 K": [7.1, 7.1, 7.1, 7.0], "900 K": [6.3, 6.3, 6.3, 6.2]}, "highest_power_factor_over_relaxation_time_1e10_W_per_m_K2_s": {"300 K": 26, "600 K": 41, "900 K": 45}, "doping_at_that_power_factor_per_cm3": {"300 K": 1e+21, "600 K": 1e+21, "900 K": 1e+21}, "seebeck_coefficient_at_that_power_factor_microvolt_per_K": {"300 K": -180, "600 K": -245, "900 K": -279}, "gap_of_these_bands_eV": 5.84}, "structure": {"cell": {"a": 8.305}, "sites": [["Ba", "8c", 0.25, 0.25, 0.25], ["In", "4a", 0, 0, 0], ["Ta", "4b", 0.5, 0.5, 0.5], ["O", "24e", 0.2604, 0, 0]], "relaxed_in": "r²SCAN", "starting_structure": "a calculated one from the Materials Project"}, "ground_state": {"method": "r²SCAN", "program": "dft", "energy_above_hull_meV_per_atom": 0, "magnetic_order": "none"}, "notes_on_the_results": {"notes": ["The bands are r²SCAN's, corrected by a fit to HSE06's own levels at 52 k-points. Near the edges the fit misses a point that is left out of it by about 4 meV, on average.", "The bands have a gap of 5.84 eV, against a gap of 4.75 eV in r²SCAN with spin–orbit coupling.", "Within 0.3 eV of their bottom, the conduction bands have minima at Γ (one valley, shared by 2 bands) and at X (3 valleys, 0.17 eV higher). Valleys with a barrier of under 15 meV between them count as one.", "The highest power factor is sought among the dopings of 10¹⁷ to 10²¹ per cm³ that give the coefficient the carriers' own sign, and leave the Fermi level within 0.5 eV of the gap. At 300, 600 and 900 K it is still rising at one of those limits."], "on_the_method": {"known_error": "In our only tests with gaps over 1 eV in r²SCAN, on three oxides and TiCoSb, whose gaps reach 2.2 eV, it fell short of all 14 measured coefficients, typically by a third."}}, "run_times": {"this_property": ["r²SCAN+SOC single point with band energies, 3 runs (10 atoms, 4×4×4 k-mesh): from 12 s (bands at 4 k-points) to 23 s (bands at 20 k-points) on 4 vCPUs (AMD EPYC), summing to 47 s.", "r²SCAN+SOC single point with band energies (10 atoms, 4×4×4 k-mesh, bands at 77 k-points): 13 s on 16 vCPUs (AMD EPYC).", "Gaussian-process model of a hybrid's correction to the bands, 3 runs: 1 to 2 s each on 4 vCPUs (Intel Xeon), summing to 4 s.", "HSE06+SOC single point with band energies, 2 runs (10 atoms, 3×3×3 k-mesh, light settings): 59 s (bands at 20 k-points) and 2.6 min (bands at 28 k-points) on 16 vCPUs (AMD EPYC).", "BoltzTraP2, band interpolation and Boltzmann transport (10 atoms, 15 bands, 83 irreducible k-points): 9 s on 4 vCPUs (Intel Xeon).", "BoltzTraP2, band interpolation and search for valleys (10 atoms, 15 bands, 83 irreducible k-points): 4 s on 4 vCPUs (Intel Xeon).", "Together these used 65 vCPU-minutes."]}}